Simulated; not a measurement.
{"material": "amorphous Ge₀.₇Hf₀.₃O₂ on monolayer MoTe₂", "family": "amorphous insulators on monolayer channels", "design": {"channel": "MoTe2", "host": "Ge", "guest": "Hf", "share": 0.3, "nitrogen": 0}, "what": "one cell of amorphous Ge₀.₇Hf₀.₃O₂", "formula": "Hf11Ge26O74", "method": "Quenched from the melt with the learned potential PET-MAD, which also gave the vibrations, and relaxed with its cell in r²SCAN (our DFT code). The gap with vibrations is from one snapshot, so its difference from the gap at rest is noisy. A gap is at Γ. It passes over one filled level for every 20 anions, and up to as many empty ones that are spread over fewer than ten atoms. The optical permittivity is from r²SCAN in VASP.", "check_against_measurements": {"summary": "This method failed its check, against 20 barriers for holes by photoemission on MoS₂ and WS₂ of one or more layers. A change of insulator was 1.31 eV off (root mean square), where 0.5 was allowed and predicting no change gives 1.28. The values were 1.0 eV off, and the worst, one each of TiO₂ and ZnO, 2.5 eV. Three changes of channel on silica were 0.95 eV off, against 0.57. Six conduction edges by internal photoemission were from 0.4 eV too low to 1.4 eV too high. These figures are from before hydrogen was tethered to the anions in the melt. The channel's gap, which the barrier for electrons subtracts, is unchecked, as are the density, the permittivity and the bonds.", "properties": {}}, "caveats": ["By our own rule, a cell is partly crystallised if its cations' strongest Bragg peak is over half a perfect crystal's. Glassy ones have 0.15 to 0.4 of it, and some lie between.", "The hybrid's gaps of these glasses can miss those of real films by about 2 eV either way. Silica's is 9.9 eV against a measured 8.9 (Afanas'ev and Stesmans, 2000)."], "quench_ps": 14.4, "partly_crystallised": false, "density_g_cm3": 4.971, "optical_permittivity_zz": 2.914, "gap_ev": {"r2scan": 3.984, "hse06": 5.147, "dielectric_dependent_pbe0": 6.869, "dielectric_dependent_pbe0_with_vibrations": 6.598}, "cations": {"Ge": {"anions_around": 4.115, "median_bond_angstrom": 1.753}, "Hf": {"anions_around": 5.818, "median_bond_angstrom": 2.02}}, "largest_force_left_ev_angstrom": 0.048, "structure_from_learned_potential": {"lattice_angstrom": [[11.916, 0.0, 0.0], [0.0, 11.916, 0.0], [0.0, 0.0, 11.916]], "sites_fractional": [["Hf", 0.3526, 0.704, 0.3703], ["O", 0.606, 0.0986, 0.1266], ["O", 0.3636, 0.6274, 0.7146], ["Ge", 0.9094, 0.9008, 0.4525], ["Ge", 0.2732, 0.3286, 0.6689], ["Hf", 0.9553, 0.6364, 0.6235], ["O", 0.9295, 0.2418, 0.0367], ["Ge", 0.3658, 0.7453, 0.8107], ["Ge", 0.3143, 0.5457, 0.1137], ["O", 0.1253, 0.9903, 0.2981], ["Ge", 0.0744, 0.5781, 0.3547], ["O", 0.7182, 0.4463, 0.5227], ["O", 0.984, 0.6318, 0.2485], ["Ge", 0.8043, 0.3287, 0.4923], ["Ge", 0.0981, 0.7445, 0.8267], ["Ge", 0.4534, 0.613, 0.5871], ["O", 0.4022, 0.7368, 0.5229], ["O", 0.3771, 0.2816, 0.5628], ["Ge", 0.7197, 0.4946, 0.9004], ["O", 0.9963, 0.2621, 0.7305], ["O", 0.0383, 0.6615, 0.9298], ["O", 0.5235, 0.7041, 0.3084], ["O", 0.5576, 0.908, 0.4223], ["Ge", 0.9077, 0.1557, 0.7763], ["O", 0.4594, 0.0722, 0.2874], ["O", 0.6185, 0.6586, 0.0961], ["Ge", 0.019, 0.3656, 0.629], ["O", 0.7136, 0.0529, 0.3036], ["O", 0.859, 0.7043, 0.1103], ["O", 0.2085, 0.2052, 0.706], ["O", 0.4458, 0.6739, 0.9085], ["O", 0.9637, 0.0763, 0.8857], ["O", 0.2867, 0.2685, 0.3299], ["O", 0.9514, 0.3448, 0.4979], ["Hf", 0.4352, 0.0504, 0.1092], ["Hf", 0.6436, 0.2143, 0.2648], ["O", 0.6017, 0.6466, 0.5294], ["O", 0.7805, 0.2125, 0.8305], ["O", 0.0976, 0.8316, 0.1184], ["O", 0.5858, 0.0363, 0.727], ["Ge", 0.0545, 0.3404, 0.2399], ["O", 0.3792, 0.0821, 0.7271], ["O", 0.0958, 0.6834, 0.6966], ["O", 0.3781, 0.2103, 0.1085], ["Hf", 0.0483, 0.6816, 0.0915], ["Ge", 0.0004, 0.932, 0.6929], ["O", 0.141, 0.9582, 0.6663], ["O", 0.3462, 0.4865, 0.9875], ["O", 0.1988, 0.6523, 0.3605], ["O", 0.7289, 0.8241, 0.2526], ["Ge", 0.8416, 0.3427, 0.0934], ["O", 0.9571, 0.8383, 0.579], ["O", 0.3482, 0.4005, 0.7663], ["Ge", 0.2962, 0.2992, 0.1861], ["O", 0.0861, 0.0699, 0.0787], ["O", 0.7641, 0.268, 0.3696], ["Hf", 0.5077, 0.145, 0.6267], ["O", 0.0149, 0.2103, 0.2945], ["O", 0.2917, 0.971, 0.1282], ["O", 0.1738, 0.5814, 0.1234], ["O", 0.7887, 0.6483, 0.649], ["O", 0.3516, 0.4408, 0.2151], ["O", 0.7865, 0.2472, 0.6147], ["Ge", 0.1509, 0.9638, 0.1553], ["O", 0.9959, 0.8527, 0.8151], ["O", 0.3778, 0.6732, 0.1665], ["O", 0.6198, 0.1188, 0.5048], ["O", 0.4601, 0.0122, 0.947], ["O", 0.1523, 0.1297, 0.4844], ["Ge", 0.6862, 0.5489, 0.6231], ["Ge", 0.8539, 0.7261, 0.2646], ["Ge", 0.9516, 0.0976, 0.0305], ["Hf", 0.395, 0.3617, 0.4119], ["O", 0.8499, 0.0253, 0.1039], ["O", 0.9434, 0.8251, 0.3341], ["Ge", 0.7331, 0.7202, 0.0225], ["Hf", 0.7024, 0.961, 0.1415], ["O", 0.5823, 0.4562, 0.9199], ["Ge", 0.6707, 0.0064, 0.4334], ["O", 0.7133, 0.3048, 0.147], ["Ge", 0.0643, 0.099, 0.3745], ["O", 0.9332, 0.4068, 0.1902], ["O", 0.4014, 0.5253, 0.4729], ["O", 0.9412, 0.0409, 0.4378], ["Ge", 0.4703, 0.9914, 0.8063], ["O", 0.7138, 0.8604, 0.0045], ["O", 0.9962, 0.6017, 0.4731], ["Ge", 0.4215, 0.9771, 0.3882], ["O", 0.5289, 0.3073, 0.3444], ["O", 0.5704, 0.2779, 0.7066], ["O", 0.3375, 0.8658, 0.3479], ["O", 0.7594, 0.8931, 0.478], ["O", 0.5258, 0.8833, 0.1464], ["O", 0.9061, 0.043, 0.6779], ["O", 0.3872, 0.042, 0.5163], ["Hf", 0.2406, 0.0752, 0.6126], ["O", 0.739, 0.4432, 0.757], ["O", 0.2346, 0.7855, 0.8637], ["O", 0.1092, 0.4377, 0.3361], ["Ge", 0.711, 0.2951, 0.7309], ["Hf", 0.6512, 0.7506, 0.4064], ["Ge", 0.5139, 0.7391, 0.1597], ["O", 0.1587, 0.319, 0.137], ["O", 0.7778, 0.6522, 0.3664], ["O", 0.4356, 0.8583, 0.7531], ["O", 0.5475, 0.5347, 0.6861], ["O", 0.9597, 0.4857, 0.6846], ["O", 0.1616, 0.3991, 0.6012], ["O", 0.7468, 0.6399, 0.9006], ["O", 0.8229, 0.4439, 0.9884], ["Hf", 0.4404, 0.5108, 0.8515]]}, "structure_after_r2scan": {"lattice_angstrom": [[11.876, 0.004, 0.102], [0.004, 11.912, -0.165], [0.102, -0.165, 11.894]], "sites_fractional": [["Hf", 0.353, 0.7037, 0.3716], ["O", 0.6084, 0.0947, 0.1257], ["O", 0.3638, 0.6302, 0.715], ["Ge", 0.9092, 0.9035, 0.4552], ["Ge", 0.2701, 0.3298, 0.671], ["Hf", 0.9555, 0.6399, 0.6241], ["O", 0.9288, 0.2392, 0.0444], ["Ge", 0.3677, 0.7486, 0.8125], ["Ge", 0.3147, 0.5417, 0.1158], ["O", 0.1297, 0.9951, 0.2984], ["Ge", 0.073, 0.5796, 0.3533], ["O", 0.7196, 0.4462, 0.5208], ["O", 0.9852, 0.6324, 0.2473], ["Ge", 0.8043, 0.3266, 0.4914], ["Ge", 0.1004, 0.7487, 0.8245], ["Ge", 0.454, 0.6146, 0.5875], ["O", 0.406, 0.7383, 0.5232], ["O", 0.3753, 0.2801, 0.5641], ["Ge", 0.7225, 0.4906, 0.9007], ["O", 0.9929, 0.2669, 0.7307], ["O", 0.0468, 0.6626, 0.9268], ["O", 0.5252, 0.7054, 0.3081], ["O", 0.5572, 0.911, 0.4199], ["Ge", 0.9076, 0.1589, 0.7777], ["O", 0.4597, 0.0715, 0.2862], ["O", 0.6225, 0.6556, 0.0951], ["Ge", 0.0173, 0.3665, 0.6276], ["O", 0.7149, 0.0522, 0.3019], ["O", 0.8626, 0.7019, 0.1092], ["O", 0.2079, 0.2072, 0.7126], ["O", 0.4406, 0.6757, 0.9122], ["O", 0.9689, 0.0822, 0.8834], ["O", 0.2813, 0.2666, 0.3292], ["O", 0.9516, 0.3414, 0.4971], ["Hf", 0.4376, 0.0484, 0.1069], ["Hf", 0.6406, 0.2123, 0.2666], ["O", 0.6029, 0.646, 0.5292], ["O", 0.7774, 0.2133, 0.8301], ["O", 0.098, 0.831, 0.1197], ["O", 0.5865, 0.0389, 0.7187], ["Ge", 0.0508, 0.3391, 0.2404], ["O", 0.3774, 0.0788, 0.7276], ["O", 0.099, 0.6884, 0.6921], ["O", 0.3781, 0.2069, 0.108], ["Hf", 0.0508, 0.6807, 0.0899], ["Ge", 0.9966, 0.9324, 0.6965], ["O", 0.1372, 0.9594, 0.6673], ["O", 0.3497, 0.4821, 0.9885], ["O", 0.1988, 0.6514, 0.3629], ["O", 0.7305, 0.824, 0.2522], ["Ge", 0.8376, 0.3415, 0.0974], ["O", 0.9542, 0.8395, 0.5798], ["O", 0.3454, 0.4058, 0.7655], ["Ge", 0.293, 0.2964, 0.1859], ["O", 0.0897, 0.0659, 0.0752], ["O", 0.763, 0.2662, 0.3679], ["Hf", 0.5043, 0.1477, 0.6252], ["O", 0.0147, 0.2094, 0.2957], ["O", 0.2942, 0.9671, 0.1259], ["O", 0.1747, 0.5804, 0.1237], ["O", 0.7882, 0.6498, 0.6526], ["O", 0.349, 0.438, 0.2158], ["O", 0.783, 0.2446, 0.6112], ["Ge", 0.1528, 0.9635, 0.1549], ["O", 0.9923, 0.8522, 0.8165], ["O", 0.38, 0.6689, 0.1692], ["O", 0.6148, 0.1243, 0.499], ["O", 0.4652, 0.0123, 0.9431], ["O", 0.1498, 0.133, 0.4904], ["Ge", 0.6865, 0.551, 0.6214], ["Ge", 0.855, 0.7266, 0.2644], ["Ge", 0.9554, 0.0962, 0.0301], ["Hf", 0.3884, 0.3606, 0.4139], ["O", 0.8539, 0.0206, 0.1005], ["O", 0.9438, 0.8264, 0.3352], ["Ge", 0.7383, 0.7167, 0.022], ["Hf", 0.7057, 0.9582, 0.1407], ["O", 0.5825, 0.459, 0.9192], ["Ge", 0.671, 0.0086, 0.4318], ["O", 0.7073, 0.3046, 0.1492], ["Ge", 0.065, 0.1029, 0.378], ["O", 0.9282, 0.4055, 0.1959], ["O", 0.3999, 0.525, 0.4746], ["O", 0.9412, 0.0433, 0.44], ["Ge", 0.4734, 0.9918, 0.8013], ["O", 0.7183, 0.8558, 0.0025], ["O", 0.9909, 0.6036, 0.4714], ["Ge", 0.4208, 0.9774, 0.386], ["O", 0.5239, 0.3071, 0.3463], ["O", 0.567, 0.2791, 0.7098], ["O", 0.3373, 0.8642, 0.3482], ["O", 0.7579, 0.8977, 0.4801], ["O", 0.527, 0.8801, 0.1448], ["O", 0.9029, 0.0433, 0.6802], ["O", 0.3835, 0.0434, 0.515], ["Hf", 0.2375, 0.0756, 0.6161], ["O", 0.7417, 0.44, 0.7565], ["O", 0.2353, 0.7967, 0.8598], ["O", 0.1075, 0.4386, 0.3351], ["Ge", 0.7088, 0.2936, 0.7305], ["Hf", 0.6495, 0.7522, 0.4087], ["Ge", 0.5157, 0.7363, 0.1594], ["O", 0.1565, 0.3157, 0.136], ["O", 0.7765, 0.6545, 0.3654], ["O", 0.4463, 0.8542, 0.753], ["O", 0.5483, 0.5364, 0.6861], ["O", 0.9616, 0.4902, 0.6828], ["O", 0.1613, 0.3956, 0.5986], ["O", 0.7553, 0.6342, 0.8998], ["O", 0.8212, 0.4387, 0.9911], ["Hf", 0.4415, 0.5126, 0.8515]]}, "run_times": ["r²SCAN and HSE06 on the channel in our DFT code, 2 runs (3 to 12 atoms): 17 to 235 s each on 16 vCPUs (AMD EPYC, Intel Xeon).", "melt, quench and vibrations of the glass with PET-MAD, 6 runs (111 atoms): 2,242 to 2,909 s each on 4 vCPUs (AMD EPYC).", "r²SCAN relaxation of the glass in our DFT code, 6 runs (111 atoms): 162 to 898 s each on 16 vCPUs (AMD EPYC).", "levels of the glass in our DFT code, once with HSE06 and twice with dielectric-dependent PBE0, 6 runs (111 atoms): 508 to 974 s each on 16 vCPUs (AMD EPYC).", "melt and quench of the film with PET-MAD, 16 runs (162 atoms): 1,627 to 1,963 s each on 4 vCPUs (AMD EPYC, Intel Xeon).", "relaxation of the sheet on the film with PET-MAD and D3, 16 runs (198 atoms): 439 to 811 s each on 4 vCPUs (AMD EPYC, Intel Xeon).", "r²SCAN+rVV10 relaxation of the stack in our DFT code, 16 runs (198 atoms): 137 to 409 s each on 16 vCPUs (AMD EPYC)."]}